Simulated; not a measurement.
{"formula": "Pd6Cu2Si", "space_group": "P4_2/mnm", "property": "electric field gradients and quadrupole couplings", "method": {"name": "r²SCAN", "program": "our DFT code", "known_error": "In our tests on 74 crystals, 83 quadrupole couplings of various elements lay typically 10% from the measured ones, and within 25% four times in five, though small ones can be far off."}, "notes": ["The gradients are for atoms at rest. Vzz is the tensor's principal value of largest size. A coupling is the size of eQVzz/h, for the isotope's tabulated quadrupole moment Q (Stone, IAEA, INDC(NDS)-0833, 2021). A site's number counts its element's sites in the structure's order."], "caution": "Some of these results are doubtful; see the notes after them.", "structure": {"cell": {"a": 7.804, "c": 4.081}, "sites": [["Pd", "4f", 0.3746, 0.3746, 0], ["Pd", "8i", 0.0272, 0.3165, 0], ["Cu", "4g", 0.2992, 0.7008, 0], ["Si", "2a", 0, 0, 0]], "relaxed_in": "r²SCAN", "starting_structure": "a calculated one from the Open Quantum Materials Database"}, "values": {"sites": {"Pd1": {"Vzz_1e21_V_per_m2": 3.39, "asymmetry": 0.8, "isotope": "105Pd", "quadrupole_coupling_size_MHz": 54.2, "highest_NQR_line_MHz": 14.8}, "Pd2": {"Vzz_1e21_V_per_m2": 4.83, "asymmetry": 0.17, "isotope": "105Pd", "quadrupole_coupling_size_MHz": 77.1, "highest_NQR_line_MHz": 23.0}, "Cu": {"Vzz_1e21_V_per_m2": 1.34, "asymmetry": 0.7, "Vzz_axis": "at right angles to c", "isotope": "63Cu", "quadrupole_coupling_size_MHz": 7.1, "highest_NQR_line_MHz": 3.83}, "Si": {"Vzz_1e21_V_per_m2": 0.95, "asymmetry": 0.74}}}, "ground_state": {"method": "r²SCAN", "program": "our DFT code", "energy_above_hull_meV_per_atom": 0, "magnetic_order": "none"}, "notes_on_the_results": {"notes": ["At Cu, a coarser mesh of k-points changes the gradient by 5%.", "By Löwdin's projections, Cu's d orbitals hold 9.77 electrons, and dxy + dx²−y² − (dxz + dyz)/2 − dz² is +0.02, with z along the axis of Vzz. These counts move charge from anions to cations, so they compare only between sites with like neighbours, and to about 0.03 electron. A positive imbalance makes Vzz more positive, but uneven p orbitals, which aren't counted, often outweigh it.", "The gradient at Pd1 and Pd2 is what is left of large parts that cancel. In our repeats of gradients over 0.3 × 10²¹ V/m² that passed our other checks, our DFT code's and VASP's sizes differed by over a quarter at 3 of 36 sites of Pd and 12 of 55 of Pt.", "At Pd1, Pd2 and Si, a coarser mesh of k-points may change the gradient by up to a quarter, or by 0.04 × 10²¹ V/m² where it is small."]}, "run_times": {"this_property": ["Our DFT code, r²SCAN single point with electric field gradients (18 atoms, 704 k-points): 47 s on 16 vCPUs (Intel Xeon).", "Our DFT code, r²SCAN single point with electric field gradients (18 atoms, 350 k-points): 68 s on 4 vCPUs (Intel Xeon).", "Our DFT code, r²SCAN single point (18 atoms, 350 k-points): 2.3 min on 4 vCPUs (Intel Xeon).", "Together these used 26 vCPU-minutes."]}}